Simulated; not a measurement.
{"series": "The resistance of the Σ3 (55-4)/(-1-18)[1-10] asymmetric tilt boundary in cubic conductors", "what_changes": "the conductor, and with it any crystal structure and the boundary's lowest form, such as which element lies on its plane", "about": "These values are gathered from the members' own records, and the series may have further members that aren't given here. A pair of members is compared in the methods that have both. The methods disagree on it if two put it in opposite orders, each by more than any stated margin, and it's otherwise too close to tell if one is within that margin. Signs are counted likewise. A percentage is null where the mean size is within the margin. Agreement between methods doesn't show that they're right.", "quantities": [{"quantity": "the specific resistance at 300 K, in fΩ m²", "methods_and_checks": [{"for": ["Cu (fcc)", "Al (fcc)", "Mo (bcc)", "Nb (bcc)"], "about": "Landauer transmission from plane-wave DFT, in r²SCAN, PBEsol and LAK (the meta-GGA of Lebeda, Aschebrock and Kümmel), across one flat, ordered boundary that r²SCAN relaxed from potentials' proposals. The resistance leaves out the perfect crystals' ballistic one. This method missed its lab check. As a share of what measured polycrystals show for each boundary crossed, which is itself uncertain by up to twofold, the median resistance of clean coincidence boundaries was about 90% in Al, 20% in Cu and 20% in Ni. Against less certain measurements it was about 50% in Au and 80% in Mo. Aluminium's coherent twin resisted 9 times as much as in its one measurement, in each of two programs. Earlier studies by this method missed too, as real boundaries in bulk metals resisted more than the calculated ones."}, {"for": ["Ta (bcc)", "W (bcc)"], "about": "Landauer transmission from plane-wave DFT, in r²SCAN, PBEsol, LAK (the meta-GGA of Lebeda, Aschebrock and Kümmel) and PBEsol+SOC (with spin–orbit coupling), across one flat, ordered boundary that r²SCAN relaxed from potentials' proposals. The resistance leaves out the perfect crystals' ballistic one. This method missed its lab check. As a share of what measured polycrystals show for each boundary crossed, which is itself uncertain by up to twofold, the median resistance of clean coincidence boundaries was about 90% in Al, 20% in Cu and 20% in Ni. Against less certain measurements it was about 50% in Au and 80% in Mo. Aluminium's coherent twin resisted 9 times as much as in its one measurement, in each of two programs. Earlier studies by this method missed too, as real boundaries in bulk metals resisted more than the calculated ones."}, {"for": ["V (bcc)"], "about": "The resistance leaves out the perfect crystals' ballistic one. This method missed its lab check. As a share of what measured polycrystals show for each boundary crossed, which is itself uncertain by up to twofold, the median resistance of clean coincidence boundaries was about 90% in Al, 20% in Cu and 20% in Ni. Against less certain measurements it was about 50% in Au and 80% in Mo. Aluminium's coherent twin resisted 9 times as much as in its one measurement, in each of two programs. Earlier studies by this method missed too, as real boundaries in bulk metals resisted more than the calculated ones."}], "members": [{"member": "Cu (fcc)", "r²SCAN": 0.118, "PBEsol": 0.118, "LAK": 0.121}, {"member": "Al (fcc)", "r²SCAN": 0.236, "PBEsol": 0.218, "LAK": 0.24}, {"member": "Mo (bcc)", "note": "In the transmission's longer slab r²SCAN leaves a force of 0.11 eV/Å on a relaxed atom.", "r²SCAN": 0.791, "PBEsol": 0.772, "LAK": 0.818}, {"member": "Nb (bcc)", "note": "In the transmission's longer slab r²SCAN leaves a force of 0.10 eV/Å on a relaxed atom.", "r²SCAN": 0.475, "PBEsol": 0.465, "LAK": 0.487}, {"member": "Ta (bcc)", "r²SCAN": 0.516, "PBEsol": 0.497, "LAK": 0.546, "PBEsol+SOC": 0.507}, {"member": "V (bcc)"}, {"member": "W (bcc)", "note": "In the transmission's longer slab r²SCAN leaves a force of 0.11 eV/Å on a relaxed atom.", "r²SCAN": 1.27, "PBEsol": 1.19, "LAK": 1.54, "PBEsol+SOC": 1.42}]}]}